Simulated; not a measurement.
{"formula": "La2HgGe2", "space_group": "P4/mbm", "property": "optical response and colour of a metal", "method": {"name": "r²SCAN", "program": "dft", "known_error": "In our tests on 21 metals, its reflectance near 633 nm missed the measured one by 4 percentage points in the median, but by 19 to 28 in copper, TiN and AuAl₂, and in an earlier test by 38 in VN."}, "notes": ["The spectrum is that of independent particles, without local fields or spin–orbit coupling. The free electrons' damping isn't calculated, but taken as 0.1 eV. The transitions between bands are smeared by 0.1 eV, and their lifetimes, which would smooth peaks and dips, are left out.", "A reflectance is a flat surface's at normal incidence, and the colour is that of its mirror reflection in daylight. They and ε are means over polarisations. The film is free-standing and has that mean ε, and the sunlight is AM1.5G. The sphere is far smaller than the wavelength, and a value for a range is a mean over photon energy.", "r²SCAN misplaces the f levels of La, so the transitions from or to them are unreliable.", "The lowest plasmon is taken as the first energy at which ε₁ rises through zero with an ε₂ under 2, or under 5 if that zero is sharp. The strongest peak of energy loss can lie far higher. Over 8 eV ε₁ often grazes zero, so the plasmon can be many eV wide, and another zero could have counted. Its energy hasn't been tested against measurement."], "values": {"unscreened_plasma_energy_of_free_electrons_eV": 2.75, "polarisation_of_plasmon_and_onset": "none, as they are those of the mean ε", "lowest_plasmon_eV": 12.64, "interband_onset_eV": null, "reflectance_percent": {"450 nm": 48, "550 nm": 52, "633 nm": 56, "650 nm": 57}, "permittivity_at_633_nm": {"ε1": 0.77, "ε2": 21}, "interband_ε2": {"0.5 eV": 32, "0.75 eV": 23, "1 eV": 23, "1.25 eV": 26, "1.5 eV": 24, "2 eV": 20, "3 eV": 13, "5 eV": 8.3}, "colour_CIELAB": {"L*": 77, "a*": 2, "b*": 4, "C*": 5}, "sunlight_absorbed_by_an_opaque_piece_percent": 47, "daylight_through_a_10_nm_film_percent": 24, "width_of_hyperbolic_range_eV": 0.0, "absorption_of_a_small_sphere_in_water_um2_per_um3": {"400 to 700 nm": 15, "700 to 1350 nm": 4.4}, "mean_interband_ε2_from_800_to_2500_nm": 24}, "structure": {"cell": {"a": 7.779, "c": 4.358}, "sites": [["La", "4g", 0.1828, 0.6828, 0], ["Hg", "2b", 0, 0, 0.5], ["Ge", "4h", 0.3866, 0.8866, 0.5]], "relaxed_in": "r²SCAN", "starting_structure": "a calculated one from the Alexandria database"}, "ground_state": {"method": "r²SCAN", "program": "dft", "energy_above_hull_meV_per_atom": 0, "magnetic_order": "none"}, "notes_on_the_results": {"notes": ["The free electrons' plasma energy is 2.75 eV (2.7 across c and 2.8 along c). The mean ε₁ first rises through zero at 0.60 eV, but with an ε₂ of 29 that is too damped to count as a plasmon. The lowest zero that is sharp, or has little loss, is the plasmon at 12.64 eV.", "The mean ε₂ of the transitions between bands is already over 1 at 0.3 eV, the lowest energy that is looked at, so no onset is given. A clear window, in which it stays under 1 just above the plasmon, is looked for only where the plasmon lies under 5 eV.", "At 633 nm, by axis, ε is 4.0 + 25i across c and −5.7 + 14i along c. Depending on the polarisation, it reflects 55% across c and 58% along c, a contrast of 3 points.", "The absorption of a small sphere of it in water has no strong, clear peak between 0.5 and 5 eV, but rises to 62 μm² per μm³ by 5 eV. The sphere's plasmon needs ε₁ near −3.5 and a small ε₂.", "From 2.37 eV to 4.99 eV, ε₁ is negative for one polarisation and positive for another, and that is the widest of several such stretches. But to count as hyperbolic it has to be larger in size than ε₂ in both, and no such range is 0.05 eV wide. Within that stretch it comes nearest at 3.08 eV, where ε is −4.6 + 14i across c and 5.1 + 10i along c."]}, "run_times": {"this_property": ["r²SCAN single point with independent-particle optics (10 atoms, 216 k-points, 193 bands, k·p interpolation between the k-points): 2.8 min on 4 vCPUs (Intel Xeon)."]}}